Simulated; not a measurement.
{"series": "Ions by the loss of NtBu from Ta(NtBu)X3, in the gas", "what_changes": "the ligand X", "about": "These values are gathered from the members' own records, and the series may have further members that aren't given here. A pair of members is compared in the methods that have both. The methods disagree on it if two put it in opposite orders, each by more than any stated margin, and it's otherwise too close to tell if one is within that margin. Signs are counted likewise. A percentage is null where the mean size is within the margin. Agreement between methods doesn't show that they're right.", "quantities": [{"quantity": "the threshold at 0 K of dissociative attachment, with the electron on what is lost, in eV", "methods_and_checks": ["A threshold is the least energy that an electron has to bring for the parts at rest, with no barrier or resonance calculated, and a negative one means that the step gives out energy. Single points in PySCF, in a triple-zeta basis with diffuse functions (quadruple zeta for CCSD(T)), on ωB97X-D3(BJ) structures, with a shared spin–orbit shift and, unless the value is vertical, zero-point energy. A member may never have been made. Each ion has the lowest form that any start reached. Other isomers weren't searched for, and may lie lower. Thresholds of attachment aren't checked against measurements."], "members": [{"member": "e⁻ + Ta(NtBu)H3 → TaH3 + NtBu⁻ (X = H)", "ωB97M-V": 6.23, "PBE0-D3(BJ)": 6.27, "r²SCAN-D4": 6.2, "B2GP-PLYP-D3(BJ)": 6.75, "CCSD(T)": 6.5}, {"member": "e⁻ + Ta(NtBu)F3 → TaF3 + NtBu⁻ (X = F)", "ωB97M-V": 5.43, "PBE0-D3(BJ)": 5.67, "r²SCAN-D4": 5.64, "B2GP-PLYP-D3(BJ)": 5.91}, {"member": "e⁻ + Ta(NtBu)Cl3 → TaCl3 + NtBu⁻ (X = Cl)", "note": "The methods disagree on the spin of TaCl3: the triplet is lower in PBE0-D3(BJ), by up to 0.03 eV. The relaxed TaCl3 is taken as the singlet in every method. In ωB97M-V, TaCl3 is a mixture of spins (⟨S²⟩ is 0.43, against 0.00 for a pure singlet), and no energy is corrected for that.", "ωB97M-V": 5.77, "PBE0-D3(BJ)": 5.97, "r²SCAN-D4": 5.85, "B2GP-PLYP-D3(BJ)": 6.4}, {"member": "e⁻ + Ta(NtBu)Br3 → TaBr3 + NtBu⁻ (X = Br)", "note": "The singlet of TaBr3 lies too close to its triplet to be sure of its spin.", "ωB97M-V": 5.98, "PBE0-D3(BJ)": 6.05, "r²SCAN-D4": 5.98, "B2GP-PLYP-D3(BJ)": 6.6}, {"member": "e⁻ + Ta(NtBu)(NH2)3 → Ta(NH2)3 + NtBu⁻ (X = NH2, amido)", "ωB97M-V": 5.77, "PBE0-D3(BJ)": 5.9, "r²SCAN-D4": 5.85, "B2GP-PLYP-D3(BJ)": 6.17}, {"member": "e⁻ + Ta(NtBu)(NMe2)3 → Ta(NMe2)3 + NtBu⁻ (X = NMe2, dimethylamido)", "ωB97M-V": 5.86, "PBE0-D3(BJ)": 5.92, "r²SCAN-D4": 5.8, "B2GP-PLYP-D3(BJ)": 6.18}, {"member": "e⁻ + Ta(NtBu)(NEtMe)3 → Ta(NEtMe)3 + NtBu⁻ (X = NEtMe, ethylmethylamido)", "ωB97M-V": 5.92, "PBE0-D3(BJ)": 5.99, "r²SCAN-D4": 5.87, "B2GP-PLYP-D3(BJ)": 6.26}, {"member": "e⁻ + Ta(NtBu)(NEt2)3 → Ta(NEt2)3 + NtBu⁻ (X = NEt2, diethylamido)", "ωB97M-V": 5.94, "PBE0-D3(BJ)": 6.02, "r²SCAN-D4": 5.9, "B2GP-PLYP-D3(BJ)": 6.29}, {"member": "e⁻ + Ta(NtBu)(OH)3 → Ta(OH)3 + NtBu⁻ (X = OH, hydroxo)", "ωB97M-V": 5.47, "PBE0-D3(BJ)": 5.68, "r²SCAN-D4": 5.67, "B2GP-PLYP-D3(BJ)": 5.89}], "agreement": {"margin": 0.05, "all methods": {"on_each_member's_sign": {"agree": 9, "disagree": 0}, "on_each_pair's_order": {"agree": 26, "disagree": 3, "too_close_to_tell": 7}}, "PBE0-D3(BJ) against ωB97M-V": {"on_each_member's_sign": {"agree": 9, "disagree": 0}, "on_each_pair's_order": {"agree": 28, "disagree": 0, "too_close_to_tell": 8}, "mean_difference": 0.122, "mean_absolute_difference_as_percent_of_the_mean_size": 2.1, "mean_absolute_difference_in_changes_between_members_as_percent_of_their_mean_size": 30.1}, "r²SCAN-D4 against ωB97M-V": {"on_each_member's_sign": {"agree": 9, "disagree": 0}, "on_each_pair's_order": {"agree": 26, "disagree": 0, "too_close_to_tell": 10}, "mean_difference": 0.0433, "mean_absolute_difference_as_percent_of_the_mean_size": 1.4, "mean_absolute_difference_in_changes_between_members_as_percent_of_their_mean_size": 41.8}, "B2GP-PLYP-D3(BJ) against ωB97M-V": {"on_each_member's_sign": {"agree": 9, "disagree": 0}, "on_each_pair's_order": {"agree": 28, "disagree": 3, "too_close_to_tell": 5}, "mean_difference": 0.453, "mean_absolute_difference_as_percent_of_the_mean_size": 7.8, "mean_absolute_difference_in_changes_between_members_as_percent_of_their_mean_size": 47.9}}}, {"quantity": "the threshold at 0 K of dissociative ionisation, in eV", "methods_and_checks": ["A threshold is the least energy that an electron has to bring for the parts at rest, with no barrier or resonance calculated, and a negative one means that the step gives out energy. Single points in PySCF, in a triple-zeta basis with diffuse functions (quadruple zeta for CCSD(T)), on ωB97X-D3(BJ) structures, with a shared spin–orbit shift and, unless the value is vertical, zero-point energy. A member may never have been made. Each ion has the lowest form that any start reached. Other isomers weren't searched for, and may lie lower. The check that follows covers only the members that are marked as within it. On 16 measured thresholds of dissociative ionisation (of halomethanes, three hydrides and three carbonyls), ωB97M-V is off by a mean of 0.25 eV (2.1%), which passes the limit of 3% that was set beforehand, as do its trends."], "members": [{"member": "e⁻ + Ta(NtBu)H3 → TaH3⁺ + NtBu + 2 e⁻ (X = H)", "ωB97M-V": 14.25, "PBE0-D3(BJ)": 14.27, "r²SCAN-D4": 14.31, "B2GP-PLYP-D3(BJ)": 14.7, "CCSD(T)": 14.58}, {"member": "e⁻ + Ta(NtBu)F3 → TaF3⁺ + NtBu + 2 e⁻ (X = F)", "ωB97M-V": 14.0, "PBE0-D3(BJ)": 13.97, "r²SCAN-D4": 13.9, "B2GP-PLYP-D3(BJ)": 14.34}, {"member": "e⁻ + Ta(NtBu)Cl3 → TaCl3⁺ + NtBu + 2 e⁻ (X = Cl)", "ωB97M-V": 13.74, "PBE0-D3(BJ)": 13.69, "r²SCAN-D4": 13.62, "B2GP-PLYP-D3(BJ)": 14.15}, {"member": "e⁻ + Ta(NtBu)(NH2)3 → Ta(NH2)3⁺ + NtBu + 2 e⁻ (X = NH2, amido)", "ωB97M-V": 11.69, "PBE0-D3(BJ)": 11.54, "r²SCAN-D4": 11.47, "B2GP-PLYP-D3(BJ)": 11.99}, {"member": "e⁻ + Ta(NtBu)(NMe2)3 → Ta(NMe2)3⁺ + NtBu + 2 e⁻ (X = NMe2, dimethylamido)", "ωB97M-V": 11.12, "PBE0-D3(BJ)": 10.93, "r²SCAN-D4": 10.83, "B2GP-PLYP-D3(BJ)": 11.3}, {"member": "e⁻ + Ta(NtBu)(NEtMe)3 → Ta(NEtMe)3⁺ + NtBu + 2 e⁻ (X = NEtMe, ethylmethylamido)", "ωB97M-V": 11.02, "PBE0-D3(BJ)": 10.81, "r²SCAN-D4": 10.72, "B2GP-PLYP-D3(BJ)": 11.2}, {"member": "e⁻ + Ta(NtBu)(NEt2)3 → Ta(NEt2)3⁺ + NtBu + 2 e⁻ (X = NEt2, diethylamido)", "ωB97M-V": 10.92, "PBE0-D3(BJ)": 10.69, "r²SCAN-D4": 10.6, "B2GP-PLYP-D3(BJ)": 11.08}, {"member": "e⁻ + Ta(NtBu)(OH)3 → Ta(OH)3⁺ + NtBu + 2 e⁻ (X = OH, hydroxo)", "ωB97M-V": 12.08, "PBE0-D3(BJ)": 12.05, "r²SCAN-D4": 12.03, "B2GP-PLYP-D3(BJ)": 12.38}], "agreement": {"margin": 0.05, "all methods": {"on_each_member's_sign": {"agree": 8, "disagree": 0}, "on_each_pair's_order": {"agree": 28, "disagree": 0}}, "PBE0-D3(BJ) against ωB97M-V": {"on_each_member's_sign": {"agree": 8, "disagree": 0}, "on_each_pair's_order": {"agree": 28, "disagree": 0}, "mean_difference": -0.109, "mean_absolute_difference_as_percent_of_the_mean_size": 0.9, "mean_absolute_difference_in_changes_between_members_as_percent_of_their_mean_size": 7.0}, "r²SCAN-D4 against ωB97M-V": {"on_each_member's_sign": {"agree": 8, "disagree": 0}, "on_each_pair's_order": {"agree": 28, "disagree": 0}, "mean_difference": -0.167, "mean_absolute_difference_as_percent_of_the_mean_size": 1.5, "mean_absolute_difference_in_changes_between_members_as_percent_of_their_mean_size": 9.9}, "B2GP-PLYP-D3(BJ) against ωB97M-V": {"on_each_member's_sign": {"agree": 8, "disagree": 0}, "on_each_pair's_order": {"agree": 28, "disagree": 0}, "mean_difference": 0.29, "mean_absolute_difference_as_percent_of_the_mean_size": 2.3, "mean_absolute_difference_in_changes_between_members_as_percent_of_their_mean_size": 7.9}}}, {"quantity": "the threshold at 0 K of dissociative attachment, with the electron on what remains, in eV", "methods_and_checks": ["A threshold is the least energy that an electron has to bring for the parts at rest, with no barrier or resonance calculated, and a negative one means that the step gives out energy. Single points in PySCF, in a triple-zeta basis with diffuse functions (quadruple zeta for CCSD(T)), on ωB97X-D3(BJ) structures, with a shared spin–orbit shift and, unless the value is vertical, zero-point energy. A member may never have been made. Each ion has the lowest form that any start reached. Other isomers weren't searched for, and may lie lower. Thresholds of attachment aren't checked against measurements."], "members": [{"member": "e⁻ + Ta(NtBu)H3 → TaH3⁻ + NtBu (X = H)", "ωB97M-V": 5.66, "PBE0-D3(BJ)": 5.54, "r²SCAN-D4": 5.52, "B2GP-PLYP-D3(BJ)": 6.23, "CCSD(T)": 5.96}, {"member": "e⁻ + Ta(NtBu)F3 → TaF3⁻ + NtBu (X = F)", "ωB97M-V": 5.02, "PBE0-D3(BJ)": 5.12, "r²SCAN-D4": 5.16, "B2GP-PLYP-D3(BJ)": 5.42}, {"member": "e⁻ + Ta(NtBu)Cl3 → TaCl3⁻ + NtBu (X = Cl)", "note": "The doublet of TaCl3⁻ lies too close to its quartet to be sure of its spin.", "ωB97M-V": 4.78, "PBE0-D3(BJ)": 4.76, "r²SCAN-D4": 4.85, "B2GP-PLYP-D3(BJ)": 5.41}, {"member": "e⁻ + Ta(NtBu)(NH2)3 → Ta(NH2)3⁻ + NtBu (X = NH2, amido)", "note": "In the reference determinant of B2GP-PLYP-D3(BJ), Ta(NH2)3⁻ is a mixture of spins (⟨S²⟩ is 1.43, against 0.75 for a pure doublet), which makes B2GP-PLYP-D3(BJ) less sure.", "ωB97M-V": 6.16, "PBE0-D3(BJ)": 6.07, "r²SCAN-D4": 6.09, "B2GP-PLYP-D3(BJ)": 6.6}, {"member": "e⁻ + Ta(NtBu)(NMe2)3 → Ta(NMe2)3⁻ + NtBu (X = NMe2, dimethylamido)", "note": "In the reference determinant of B2GP-PLYP-D3(BJ), Ta(NMe2)3⁻ is a mixture of spins (⟨S²⟩ is 1.46, against 0.75 for a pure doublet), which makes B2GP-PLYP-D3(BJ) less sure. In B2GP-PLYP-D3(BJ), Ta(NMe2)3⁻ slid away from the electronic state that it started in.", "ωB97M-V": 6.28, "PBE0-D3(BJ)": 6.17, "r²SCAN-D4": 6.11, "B2GP-PLYP-D3(BJ)": 6.85}, {"member": "e⁻ + Ta(NtBu)(NEtMe)3 → Ta(NEtMe)3⁻ + NtBu (X = NEtMe, ethylmethylamido)", "note": "The double hybrid lies 0.60 eV outside the other functionals' range for this value. Either side may be wrong, as where one determinant describes a species badly. In the reference determinant of B2GP-PLYP-D3(BJ), Ta(NEtMe)3⁻ is a mixture of spins (⟨S²⟩ is 1.49, against 0.75 for a pure doublet), which makes B2GP-PLYP-D3(BJ) less sure. Its own record has more doubts.", "ωB97M-V": 6.31, "PBE0-D3(BJ)": 6.2, "r²SCAN-D4": 6.14, "B2GP-PLYP-D3(BJ)": 6.91}, {"member": "e⁻ + Ta(NtBu)(NEt2)3 → Ta(NEt2)3⁻ + NtBu (X = NEt2, diethylamido)", "note": "The double hybrid lies 0.71 eV outside the other functionals' range for this value. Either side may be wrong, as where one determinant describes a species badly. In the reference determinant of B2GP-PLYP-D3(BJ), Ta(NEt2)3⁻ is a mixture of spins (⟨S²⟩ is 1.63, against 0.75 for a pure doublet), which makes B2GP-PLYP-D3(BJ) less sure. Its own record has more doubts.", "ωB97M-V": 6.35, "PBE0-D3(BJ)": 6.25, "r²SCAN-D4": 6.15, "B2GP-PLYP-D3(BJ)": 7.07}, {"member": "e⁻ + Ta(NtBu)(OH)3 → Ta(OH)3⁻ + NtBu (X = OH, hydroxo)", "note": "In the reference determinant of B2GP-PLYP-D3(BJ), Ta(OH)3⁻ is a mixture of spins (⟨S²⟩ is 0.93, against 0.75 for a pure doublet), which makes B2GP-PLYP-D3(BJ) less sure.", "ωB97M-V": 5.85, "PBE0-D3(BJ)": 5.85, "r²SCAN-D4": 5.89, "B2GP-PLYP-D3(BJ)": 6.23}], "agreement": {"margin": 0.05, "all methods": {"on_each_member's_sign": {"agree": 8, "disagree": 0}, "on_each_pair's_order": {"agree": 21, "disagree": 0, "too_close_to_tell": 7}}, "PBE0-D3(BJ) against ωB97M-V": {"on_each_member's_sign": {"agree": 8, "disagree": 0}, "on_each_pair's_order": {"agree": 26, "disagree": 0, "too_close_to_tell": 2}, "mean_difference": -0.0562, "mean_absolute_difference_as_percent_of_the_mean_size": 1.4, "mean_absolute_difference_in_changes_between_members_as_percent_of_their_mean_size": 12.1}, "r²SCAN-D4 against ωB97M-V": {"on_each_member's_sign": {"agree": 8, "disagree": 0}, "on_each_pair's_order": {"agree": 23, "disagree": 0, "too_close_to_tell": 5}, "mean_difference": -0.0625, "mean_absolute_difference_as_percent_of_the_mean_size": 2.2, "mean_absolute_difference_in_changes_between_members_as_percent_of_their_mean_size": 21.8}, "B2GP-PLYP-D3(BJ) against ωB97M-V": {"on_each_member's_sign": {"agree": 8, "disagree": 0}, "on_each_pair's_order": {"agree": 24, "disagree": 0, "too_close_to_tell": 4}, "mean_difference": 0.539, "mean_absolute_difference_as_percent_of_the_mean_size": 9.3, "mean_absolute_difference_in_changes_between_members_as_percent_of_their_mean_size": 20.4}}}]}